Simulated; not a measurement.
{"formula": "Nd2Cu2O5", "space_group": "Pbam", "property": "band gap and magnetic moments under pressure", "method": {"name": "r²SCAN, from cells of slightly less and more volume with the shape and atoms relaxed, at 0 K", "program": "our DFT code", "known_error": "In our tests of r²SCAN on nine mostly stiff crystals without moments, the gap's dE/d ln V was on average 1.0 eV from the measured one and its dE/dP 7 meV per GPa, though a soft crystal's error per GPa can be many times that, and those tests say nothing of a magnet's slopes; none of those tests used our PAW files with 4f in the core."}, "notes": ["With 4f held in the core, the band edges are those of the other electrons, and the real crystal may have a 4f level between them.", "The remaining notes are on the crystal's structure and ground state.", "Nd is calculated as trivalent, with its 4f electrons held in the core, so their moment and levels are left out. Its PAW file is pslibrary's, regenerated with an added f projector that was set by agreement with VASP.", "r²SCAN can choose the wrong magnetic order, or give one to a crystal that really has none."], "caution": "Some of these results are doubtful; see the notes after them.", "structure": {"cell": {"a": 5.666, "b": 10.08, "c": 3.769}, "sites": [["Nd", "4g", 0.1505, 0.1491, 0], ["Cu", "4h", 0.1902, 0.4053, 0.5], ["O", "2b", 0, 0, 0.5], ["O", "4g", 0.2231, 0.3998, 0], ["O", "4h", 0.0857, 0.7067, 0.5]], "relaxed_in": "r²SCAN", "starting_structure": "a measured one from the Crystallography Open Database"}, "values": {"gap_slope_with_pressure_meV_per_GPa": -4.6, "gap_slope_with_log_volume_eV": 0.65, "least_direct_gap_slope_with_log_volume_eV": 0.74, "log_moment_slope_with_log_volume": 0.38, "hydrostatic_bulk_modulus_GPa": 142}, "ground_state": {"method": "r²SCAN", "program": "our DFT code", "energy_above_hull_meV_per_atom": 31, "band_gap_eV": 0.92, "magnetic_order_without_4f_moments": "antiferromagnetic"}, "notes_on_the_results": {"notes": ["With 2% less and more volume (steps of 0.02 in ln V), and the shape and atoms relaxed, in the same magnetic order, the pressure changes by +2.95 and −2.73 GPa, which is a bulk modulus of 142 GPa. Each 1% of volume changes a by 0.55%, b by 0.29% and c by 0.16%.", "The r²SCAN gap changes by −16 meV when squeezed and by +10 meV when stretched, so dE/d ln V is 0.65 eV and dE/dP is −4.6 meV per GPa. The two sides differ, so that slope is rough.", "The least direct gap changes by −17 meV when squeezed and by +12 meV when stretched, so its dE/d ln V is 0.74 eV and its dE/dP is −5.2 meV per GPa.", "The integral of the spin density's size, which is 0.17 μB per atom, changes by −0.77% when squeezed and by +0.74% when stretched, so d ln m/d ln V is 0.38.", "A slope of under 1 eV in the volume is within the method's error, so even its sign is unsure.", "The remaining notes are on the crystal's structure and ground state.", "Another structure of this formula, one from Alexandria in space group C2/m, lies 5 meV per atom below the crystal.", "Without a U, the gap in r²SCAN of a compound with moments on an open d shell can be several times too narrow."]}, "run_times": {"this_property": ["Our DFT code, r²SCAN relaxation in a fixed cell, 8 runs (36 atoms, 90 k-points, spin-polarised): from 35 s (1 step) to 96 s (5 steps) on 16 vCPUs (AMD EPYC), summing to 9.1 min.", "Our DFT code, r²SCAN single point with band energies, 3 runs (36 atoms, 90 k-points, bands at 57 k-points, spin-polarised): 47 to 49 s each on 16 vCPUs (AMD EPYC), summing to 2.4 min.", "Together these used 3.1 vCPU-hours."]}}